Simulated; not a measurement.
{"series": "A molecule parts over two of the surface's atoms (the etchant: HF; the proton's relay: HF; the atoms to which its halves are drawn: a cation and NH₂)", "what_changes": "the surface and its site", "about": "These values are gathered from the members' own records, and the series may have further members that aren't given here. A pair of members is compared in the methods that have both. The methods disagree on it if two put it in opposite orders, each by more than any stated margin, and it's otherwise too close to tell if one is within that margin. Signs are counted likewise. A percentage is null where the mean size is within the margin. Agreement between methods doesn't show that they're right.", "quantities": [{"quantity": "the largest rise on the whole way from the reactants to the products, any desorption included, in eV", "methods_and_checks": ["Plane-wave PAW DFT on slabs in VASP 6.6.1, with no zero-point terms. A learned potential proposed the structures, r²SCAN+rVV10 converged them, and any other method is a single point on those. This sort of step hasn't been checked against measurements. Where 17 saddles from the same search were set against experiments, mostly for small molecules on silicon and metals, r²SCAN+rVV10's energy from the gas was off by 0.38 eV on average (70% of their mean size), and too low in 16. These checks, and any counts of repeated searches, are from calculations in our DFT code, another code. The quickest 26 of 28 steps that were searched afresh in both codes had the same sort of outcome, though in one a search found only a part of the path. Their r²SCAN+rVV10 barriers and other energies differed by a mean 0.018 eV (under 2%), and by at most 0.05 eV but for two reaction energies (0.13 and 0.28 eV), whose searches probably found different products. The other 2 weren't compared. RPBE has no dispersion term, so can put a state that dispersion binds, as it does a large adsorbed molecule, far too high. The methods' agreement is therefore also counted without it."], "members": [{"member": "AlN(0001), with NH₂ on three in four of the top Al atoms and NH₃ on the rest; Al and NH₂", "note": "Only a later part of the step has a saddle."}, {"member": "AlN(10-10), with one NH₂ on each top Al and one H on each top N; Al and NH₂", "note": "Its own record lists a doubt. Its path starts with one bond already parted, for which no saddle was located. It includes the relay's own desorption.", "r²SCAN+rVV10": 0.57, "HSE06-D3(BJ)": 0.56, "rev-vdW-DF2": 0.54, "RPBE": 0.7}, {"member": "GaN(10-10), with one NH₂ on each top Ga and one H on each top N; Ga and NH₂", "note": "Its own record lists a doubt. Its path starts with one bond already parted, for which no saddle was located. It includes the relay's own desorption.", "r²SCAN+rVV10": 1.31, "HSE06-D3(BJ)": 1.27, "rev-vdW-DF2": 1.23, "RPBE": 0.9}], "agreement": {"margin": 0.03, "all methods but RPBE": {"on_each_member's_sign": {"agree": 2, "disagree": 0}, "on_each_pair's_order": {"agree": 1, "disagree": 0}}, "all methods": {"on_each_member's_sign": {"agree": 2, "disagree": 0}, "on_each_pair's_order": {"agree": 1, "disagree": 0}}, "HSE06-D3(BJ) against r²SCAN+rVV10": {"on_each_member's_sign": {"agree": 2, "disagree": 0}, "on_each_pair's_order": {"agree": 1, "disagree": 0}, "mean_difference": -0.025, "mean_absolute_difference_as_percent_of_the_mean_size": 2.7, "mean_absolute_difference_in_changes_between_members_as_percent_of_their_mean_size": 4.1}, "rev-vdW-DF2 against r²SCAN+rVV10": {"on_each_member's_sign": {"agree": 2, "disagree": 0}, "on_each_pair's_order": {"agree": 1, "disagree": 0}, "mean_difference": -0.055, "mean_absolute_difference_as_percent_of_the_mean_size": 5.9, "mean_absolute_difference_in_changes_between_members_as_percent_of_their_mean_size": 6.8}, "RPBE against r²SCAN+rVV10": {"on_each_member's_sign": {"agree": 2, "disagree": 0}, "on_each_pair's_order": {"agree": 1, "disagree": 0}, "mean_difference": -0.14, "mean_absolute_difference_as_percent_of_the_mean_size": 28.7, "mean_absolute_difference_in_changes_between_members_as_percent_of_their_mean_size": 73.0}}}, {"quantity": "the reaction energy, in eV", "methods_and_checks": ["Plane-wave PAW DFT on slabs in VASP 6.6.1, with no zero-point terms. A learned potential proposed the structures, r²SCAN+rVV10 converged them, and any other method is a single point on those. This sort of step hasn't been checked against measurements. Where 17 saddles from the same search were set against experiments, mostly for small molecules on silicon and metals, r²SCAN+rVV10's energy from the gas was off by 0.38 eV on average (70% of their mean size), and too low in 16. These checks, and any counts of repeated searches, are from calculations in our DFT code, another code. The quickest 26 of 28 steps that were searched afresh in both codes had the same sort of outcome, though in one a search found only a part of the path. Their r²SCAN+rVV10 barriers and other energies differed by a mean 0.018 eV (under 2%), and by at most 0.05 eV but for two reaction energies (0.13 and 0.28 eV), whose searches probably found different products. The other 2 weren't compared. RPBE has no dispersion term, so can put a state that dispersion binds, as it does a large adsorbed molecule, far too high. The methods' agreement is therefore also counted without it."], "members": [{"member": "AlN(0001), with NH₂ on three in four of the top Al atoms and NH₃ on the rest; Al and NH₂", "note": "Its own record lists a doubt.", "r²SCAN+rVV10": -1.71, "HSE06-D3(BJ)": -1.56, "rev-vdW-DF2": -1.66, "RPBE": -1.94}, {"member": "AlN(10-10), with one NH₂ on each top Al and one H on each top N; Al and NH₂", "note": "Its own record lists a doubt.", "r²SCAN+rVV10": -1.44, "HSE06-D3(BJ)": -1.32, "rev-vdW-DF2": -1.37, "RPBE": -1.57}, {"member": "GaN(10-10), with one NH₂ on each top Ga and one H on each top N; Ga and NH₂", "note": "Its own record lists a doubt.", "r²SCAN+rVV10": -0.93, "HSE06-D3(BJ)": -0.84, "rev-vdW-DF2": -0.89, "RPBE": -1.08}], "agreement": {"margin": 0.03, "all methods but RPBE": {"on_each_member's_sign": {"agree": 3, "disagree": 0}, "on_each_pair's_order": {"agree": 3, "disagree": 0}}, "all methods": {"on_each_member's_sign": {"agree": 3, "disagree": 0}, "on_each_pair's_order": {"agree": 3, "disagree": 0}}, "HSE06-D3(BJ) against r²SCAN+rVV10": {"on_each_member's_sign": {"agree": 3, "disagree": 0}, "on_each_pair's_order": {"agree": 3, "disagree": 0}, "mean_difference": 0.12, "mean_absolute_difference_as_percent_of_the_mean_size": 8.8, "mean_absolute_difference_in_changes_between_members_as_percent_of_their_mean_size": 7.7}, "rev-vdW-DF2 against r²SCAN+rVV10": {"on_each_member's_sign": {"agree": 3, "disagree": 0}, "on_each_pair's_order": {"agree": 3, "disagree": 0}, "mean_difference": 0.0533, "mean_absolute_difference_as_percent_of_the_mean_size": 3.9, "mean_absolute_difference_in_changes_between_members_as_percent_of_their_mean_size": 3.8}, "RPBE against r²SCAN+rVV10": {"on_each_member's_sign": {"agree": 3, "disagree": 0}, "on_each_pair's_order": {"agree": 3, "disagree": 0}, "mean_difference": -0.17, "mean_absolute_difference_as_percent_of_the_mean_size": 12.5, "mean_absolute_difference_in_changes_between_members_as_percent_of_their_mean_size": 12.8}}}]}